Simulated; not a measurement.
{"formula": "CaFe2F10", "space_group": "Pc", "property": "orbital make-up of the electronic states", "method": {"name": "r²SCAN+U (U = 2.5 eV on Fe), with Löwdin's projections of the states", "program": "our DFT code", "known_error": "In our tests on eleven compounds of Cr to Ni, VASP's U, which acts on other orbitals than our DFT code's, gave the d states 1 to 9 points more of the valence edge, in one made the lowest empty state another band's, and moved the d states' centre up by up to 0.4 eV and the anion's p down by up to 0.6 in the five where those were compared, while another choice of orbitals often changes a share by 10 to 60% of itself."}, "notes": ["Our DFT code projects the states on free atoms' orbitals, made orthogonal by Löwdin's method, and our own script averages over energy, so counts and shares are approximate.", "A shell's centre is the mean energy of the middle 80% of its filled states, over all its element's atoms, and its marks are the means around their 10% and 90% points. Its count includes its share of the bonds, so a formally empty shell has one too.", "What a shell has below the lowest energy that is counted, as in the 2s bands of N, O and F, is left out, so its count can be short.", "Energies are from the valence-band top, and states are counted down to −12 eV. A shell may have gaps between its marks, so its centre is a mean and needn't be a level. Weight in a distant band can pull a mark far out, and the centre too.", "The U lowers the filled states of the shell that it acts on and raises the empty ones, so these figures depend on its size.", "The shares of the highest filled and the lowest empty state are means over any states that are degenerate with them. Those within 0.3 eV can differ, since a flatter band nearby can outweigh that state.", "The rest of the states lies in shells that aren't named, such as most elements' outer s, or in no orbital, as between the atoms. Most metals' empty p shells aren't projected on, so their neighbours' counts and shares take in part of that weight.", "The empty d shell of Ca is projected on for the shares, and not for the counts.", "The d shell of Ca is wide enough to take in part of the neighbours' states, so its weight in the filled states can be too high.", "The remaining notes are on the crystal's structure and ground state.", "In our tests on five chlorides and bromides, the gap in r²SCAN with a U was up to 1.5 eV too narrow. We have tested no fluoride, whose gap may be several eV too narrow.", "r²SCAN+U can choose the wrong magnetic order, or give one to a crystal that really has none."], "caution": "The crystal's structure or ground state is in some doubt; see the notes after the results.", "values": {"filled_shells": {"Fe 3d": {"electrons_per_atom": 5.4, "centre_eV": -5.48, "lower_mark_eV": -6.8, "upper_mark_eV": -1.7}, "F 2p": {"electrons_per_atom": 5.6, "centre_eV": -2.37, "lower_mark_eV": -4.6, "upper_mark_eV": -1.0}}, "shares_within_0.3_eV_of_the_valence_band_top_percent": {"F 2p": 74, "Fe 3d": 24, "the rest": 2}, "shares_within_0.3_eV_of_the_conduction_band_bottom_percent": {"F 2p": 57, "Fe 3d": 40, "Ca 3d": 1, "the rest": 3}, "shares_of_the_highest_filled_state_percent": {"F 2p": 72, "Fe 3d": 25, "the rest": 2}, "shares_of_the_lowest_empty_state_percent": {"F 2p": 55, "Fe 3d": 40, "Ca 3d": 1, "the rest": 4}}, "structure": {"cell": {"a": 5.332, "b": 9.902, "c": 7.626, "beta": 111.4}, "sites": [["Ca", "2a", 0, 0.2354, 0], ["Fe", "2a", 0.3495, 0.0082, 0.3514], ["Fe", "2a", 0.5781, 0.498, 0.6271], ["F", "2a", 0.0707, 0.1236, 0.2931], ["F", "2a", 0.119, 0.1272, 0.7597], ["F", "2a", 0.2952, 0.4019, 0.5893], ["F", "2a", 0.3278, 0.0545, 0.092], ["F", "2a", 0.3734, 0.3537, 0.0296], ["F", "2a", 0.5686, 0.1378, 0.4524], ["F", "2a", 0.5816, 0.4496, 0.3788], ["F", "2a", 0.628, 0.1045, 0.8846], ["F", "2a", 0.7944, 0.3586, 0.7378], ["F", "2a", 0.8687, 0.3984, 0.1611]], "relaxed_in": "r²SCAN+U (U = 2.5 eV on Fe)", "starting_structure": "a calculated one from the Materials Project"}, "ground_state": {"method": "r²SCAN+U", "program": "our DFT code", "energy_above_hull_meV_per_atom": 8, "magnetic_order": "antiferromagnetic"}, "notes_on_the_results": {"notes": ["The remaining notes are on the crystal's structure and ground state.", "The electrons with a U may settle in several states, and this is the lowest that a search found in this cell."]}, "run_times": {"this_property": ["Our DFT code, r²SCAN+U single point with density of states, 2 runs (26 atoms, 60 k-points, 528-point k-mesh for the density of states, spin-polarised): 7.2 to 14 min each on 16 vCPUs (AMD EPYC).", "Of these, the runs added for the analysis of the shells (methods run: r²SCAN+U) used 3.7 vCPU-hours.", "Of these, the runs added for the analysis of the band edges (methods run: r²SCAN+U) used 1.9 vCPU-hours.", "A calculation may also rest on runs that weren't added for it."]}}